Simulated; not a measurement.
{"formula": "Ta2Al", "space_group": "P4_2/mnm", "property": "an error bar on a formation energy", "method": {"name": "BEEF-vdW's ensemble, starting from the crystal as relaxed in r²SCAN", "program": "VASP 6.6.1", "settings": {"compare": "elements"}, "run_in": "BEEF-vdW", "as_run": ["Energies in BEEF-vdW, by VASP. Each spread is one standard deviation over its ensemble of functionals, with the structures and densities held.", "The crystal was relaxed again in BEEF-vdW, without spin, as its ground state had no moments, and its volume grew by 1.4%."], "by_quantity": ["formation energy: BEEF-vdW, with its ensemble's spread"], "in_general": "The crystal, its elements and competing phases are relaxed in BEEF-vdW, which has an ensemble of variants (Wellendorff et al., 2012). All variants are GGAs with the same dispersion, so their spread misses shared errors. Of our 124 nonmagnetic compounds, 65% had a measured enthalpy within one spread. BEEF-vdW's formation enthalpies averaged 0.18 eV per atom too shallow for insulators, 0.12 for carbides, nitrides and borides, and about right for intermetallics. VASP gives the energies, their parts, forces and stresses, and ASE makes the ensemble's members from the parts. Our own scripts step the structures to their minima, take differences between phases, and work out the members' spread and shares."}, "notes": ["Energies in BEEF-vdW, by VASP. Each spread is one standard deviation over its ensemble of functionals, with the structures and densities held.", "It wasn't set against any competing phase."], "values": {"formation_energy_in_BEEF-vdW_in_eV_per_atom": -0.253, "spread_of_the_formation_energy_over_BEEF-vdW's_ensemble_in_eV_per_atom": 0.036}, "structure": {"cell": {"a": 9.904, "c": 5.188}, "sites": [["Ta", "4f", 0.3979, 0.3979, 0], ["Ta", "8i", 0.1291, 0.4644, 0], ["Ta", "8j", 0.1814, 0.1814, 0.2518], ["Al", "2a", 0, 0, 0], ["Al", "8i", 0.0664, 0.7377, 0]], "relaxed_in": "r²SCAN", "starting_structure": "a calculated one from the Materials Project"}, "notes_on_the_results": {"notes": ["The crystal was relaxed again in BEEF-vdW, without spin, as its ground state had no moments, and its volume grew by 1.4%.", "Formation energy: −0.253 eV per atom, with a spread of 0.036, from bcc Ta (space group Im-3m) and fcc Al (space group Fm-3m)."], "on_the_method": {"uncertainty_of_the_calculation": {"formation energy": "0.04 eV per atom"}}}, "run_times": {"this_calculation": ["VASP, BEEF-vdW single point, 2 runs (30 atoms): 5.7 min (12 k-points, light settings) and 5.7 min (90 k-points) on 32 vCPUs (AMD EPYC).", "The learned potential PET-OMat, finite-difference Hessian to precondition DFT's relaxation (30 atoms): 19 s on 4 vCPUs (AMD EPYC).", "VASP, BEEF-vdW relaxation (30 atoms, 54 k-points, 4 steps): 9.4 min on 32 vCPUs (Intel Xeon).", "VASP, BEEF-vdW single point with its error ensemble (30 atoms, 90 k-points): 4.5 min on 32 vCPUs (AMD EPYC).", "VASP, BEEF-vdW single point with its error ensemble, 2 runs (1 atom, 19×19×19 k-mesh): 16 to 25 s each on 16 vCPUs (AMD EPYC).", "Together these used 14 vCPU-hours."]}}